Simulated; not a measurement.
{"formula": "InGaSe2", "space_group": "I4/mcm", "property": "Bader charges", "method": {"name": "r²SCAN+rVV10, with Bader's analysis of the density", "program": "our DFT code", "known_error": "In our tests on over 100 crystals, our DFT code's and VASP's mean charges of an element differed by 0.01 e in the median, and by about 0.3 e at most, in perchlorates, where our DFT code's match a calculation with all the electrons."}, "notes": ["A Bader charge is not an oxidation state: in a salt it's usually smaller, and in an alloy it also counts how the atoms share the space.", "Our own script averages the atoms' charges, and gives any maximum of the density on a bond between two like atoms of a non-metal or metalloid to those atoms.", "Electrons between the atoms, as in an electride, count as an atom's unless the density has a maximum there."], "caution": "The crystal's structure or ground state is in some doubt; see the notes after the results.", "values": {"mean_charges_e": {"In": 0.56, "Ga": 1.07, "Se": -0.81}, "mean_basin_volumes_Å3": {"In": 25.4, "Ga": 13.7, "Se": 30.6}}, "structure": {"cell": {"a": 8.15, "c": 6.045}, "sites": [["In", "4c", 0, 0, 0], ["Ga", "4b", 0, 0.5, 0.25], ["Se", "8h", 0.1629, 0.6629, 0]], "relaxed_in": "r²SCAN+rVV10", "starting_structure": "a calculated one from the Materials Project"}, "ground_state": {"method": "r²SCAN+rVV10", "program": "our DFT code", "energy_above_hull_meV_per_atom": 38, "magnetic_order": "none"}, "notes_on_the_results": {"notes": ["The remaining notes are on the crystal's structure and ground state.", "The crystal's relaxation began in space group P4/ncc with 16 atoms in the primitive cell, and ended within 0.03 Å of the higher symmetry of space group I4/mcm.", "Learned potentials relaxed some other structures of this formula and put them higher, and DFT didn't calculate them, so one may still be lower."]}, "run_times": {"this_property": ["Our DFT code, r²SCAN+rVV10 single point with Bader charges (8 atoms, 8×8×8 k-mesh): 41 s on 4 vCPUs (Intel Xeon)."]}}